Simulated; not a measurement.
{"formula": "V3MnGa", "space_group": "C2/m", "property": "altermagnetism and spin splitting", "method": {"name": "r²SCAN", "program": "dft", "known_error": "Its classing of a given order agreed with a second analysis for all 137 antiferromagnets in our tests, so it is as sure as the calculated order and structure."}, "notes": ["The remaining notes are on the crystal's structure and ground state.", "r²SCAN can give a metal moments that are too large, or that the real one lacks, and can choose the wrong order.", "r²SCAN's large moments on V made several metals' volumes over 5% too large in our tests."], "values": {"is_altermagnet": false, "largest_spin_moment_within_a_sphere_μB": 2.73}, "structure": {"cell": {"a": 8.965, "b": 4.207, "c": 7.454, "beta": 103.58}, "sites": [["V", "4i", 0.0569, 0, 0.3602], ["V", "4i", 0.1484, 0, 0.0586], ["V", "4i", 0.2403, 0, 0.7529], ["Mn", "4i", 0.3435, 0, 0.4563], ["Ga", "4i", 0.4516, 0, 0.1602]], "relaxed_in": "r²SCAN", "starting_structure": "a calculated one from the Alexandria database"}, "ground_state": {"method": "r²SCAN", "program": "dft", "energy_above_hull_meV_per_atom": 100, "magnetic_order": "antiferromagnetic"}, "notes_on_the_results": {"notes": ["In the calculated order, spins are opposed in all of the Mn–V1 pairs at 2.50 Å and in all of the V1–V1 pairs at 2.53 Å. An element's sites are numbered as they come in the structure. The real crystal's pattern can be another.", "It isn't an altermagnet, since a translation takes one spin's atoms to the other's, which makes the two spins' bands the same at every k-point. None of the orders that were searched is one."]}}